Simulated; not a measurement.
{"formula": "LiNbO3", "space_group": "Pnma", "property": "refractive index and optical absorption", "method": {"name": "r²SCAN by independent particles, moved to HSE06's gap, without excitons, local fields, phonons or spin–orbit coupling", "program": "dft", "known_error": "In our tests on 54 crystals with direct gaps over 1.2 eV, it missed the refractive index measured below the gap by 3% on average, while Abbe numbers were about a quarter too high, and absorption near the edge was often only half the measured."}, "notes": ["The onsets share the error of HSE06's gap. In our tests on 25 oxides of early transition metals to which it gave 2 to 4 eV, HSE06 missed the measured gap, mostly an edge of absorption, by 0.4 eV on average, and was usually too wide.", "The remaining notes are on the crystal's structure and ground state.", "The gap in r²SCAN is typically 20 to 30% too narrow, by our tests."], "values": {"refractive_index_at_long_wavelengths": 2.29, "electronic_permittivity": 5.24, "refractive_index_at_589_nm": 2.39, "refractive_index_at_589_nm_by_polarisation": {"along a": 2.42, "along b": 2.38, "along c": 2.37}, "birefringence_at_long_wavelengths": 0.043, "birefringence_at_589_nm": 0.054, "abbe_number": 17, "onset_of_direct_absorption_at_1_per_μm_eV": 4.02, "onset_above_band_gap_eV": 0.1, "onset_of_direct_absorption_at_10_per_μm_eV": 4.14, "direct_absorption_at_589_nm_per_μm": 0, "efficiency_of_an_ideal_solar_cell_0.5_μm_thick_by_direct_absorption_percent": 0.0}, "measured": ["Measured on LiNbO3 (R3c): electronic permittivity 4.5 (single crystal, at 1060 nm, square of refractive index at 1.06 um).", "Measured on LiNbO3 (R3c): refractive index 2.23.", "Measured on LiNbO3 (R3c): refractive index 2.31 (single crystal, at 577 nm, in the basal plane).", "Measured on LiNbO3 (trigonal, R3c): refractive index 2.2 (single crystal, at 633 nm, along c).", "Measured on LiNbO3 (R3c): refractive index 2.2 (at 1060 nm, 298 K).", "Measured on LiNbO3 (R3c): refractive index 2.16 (single crystal, at 1060 nm, along c, 293 K).", "Measured on LiNbO3 (R3c): refractive index 2.2 (at 1550 nm).", "Measured on LiNbO3 (R3c): refractive index 2.29 (in the basal plane, typical value).", "Measured on LiNbO3 (R3c): refractive index 2.2082 (single crystal, at 632.8 nm, along c).", "Measured on LiNbO3 (R3c): size of the birefringence 0.09 (single crystal, at 589 nm).", "Measured on LiNbO3 (R3c): size of the birefringence 0.0898 (single crystal, at 650 nm)."], "structure": {"cell": {"a": 5.411, "b": 7.534, "c": 5.174}, "sites": [["Li", "4c", 0.0055, 0.25, 0.4994], ["Nb", "4a", 0, 0, 0], ["O", "4c", 0.4662, 0.25, 0.6177], ["O", "8d", 0.1903, 0.5597, 0.6843]], "relaxed_in": "r²SCAN", "starting_structure": "a calculated one from the Open Quantum Materials Database"}, "ground_state": {"method": "r²SCAN", "program": "dft", "energy_above_hull_meV_per_atom": 38, "magnetic_order": "none"}, "notes_on_the_results": {"notes": ["Every transition is moved up by 0.93 eV, which makes the least direct gap 3.98 eV, as in HSE06. The band gap in HSE06 is 3.93 eV, and without phonons nothing is absorbed between the two.", "The transition across r²SCAN's least direct gap, at Γ, is allowed: its Kane energy 2|p|²/m is 1.21 eV, as a mean over polarisations (3.6 along a, 0.00 along b and 0.00 along c). Another strong transition lies only 0.09 eV higher, and isn't counted.", "The polarisations' onsets lie close together: their spread, from where one reaches 1 per μm to where all do, is 0.05 eV.", "Up to 11 eV, the mean ε₂, smoothed by 0.1 eV, has peaks of 9.8 at 6.3 eV and 5.0 at 10.5 eV.", "The remaining notes are on the crystal's structure and ground state.", "The crystal lies 38 meV per atom above another structure of this formula, a measured one (COD 2101175) in space group R3c."]}, "run_times": {"this_property": ["HSE06 single point with band energies (20 atoms, 54 k-points, bands at 10 k-points): 22 s on 16 vCPUs (AMD EPYC).", "r²SCAN single point with independent-particle optics (20 atoms, 90 k-points, 139 bands, k·p interpolation between the k-points): 86 s on 4 vCPUs (AMD EPYC).", "r²SCAN single point with independent-particle optics (20 atoms, 90 k-points, 1 k-point for the optics, 50 empty bands): 18 s on 4 vCPUs (AMD EPYC).", "Together these used 13 vCPU-minutes."]}}